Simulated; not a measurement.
{"series": "Core levels after adsorption of Si2H6 on monoclinic HfO₂(-111)", "what_changes": "how the surface is ended", "about": "These values are gathered from the members' own records, and the series may have further members that aren't given here. A pair of members is compared in the methods that have both. The methods disagree on it if two put it in opposite orders, each by more than any stated margin, and it's otherwise too close to tell if one is within that margin. Signs are counted likewise. A percentage is null where the mean size is within the margin. Agreement between methods doesn't show that they're right.", "quantities": [{"quantity": "Si 2p3/2 binding energy from the clean face's vacuum level, in eV", "methods_and_checks": ["Plane-wave PAW DFT in VASP 6.6.1, as the difference of total energies with and without a core hole, corrected on a surface for the hole's periodic images. Each functional takes the same structure, which r²SCAN+rVV10 in our DFT code relaxed, mostly from a learned potential's proposal. Each element's binding energies are tied to one measured line, so the functionals' agreement on their size shows little, and it's their changes between members that test them. The runs have a frozen core, and on our test molecules r²SCAN's 2p shifts of Al, Si, P and S were on average 6 to 7% larger than all-electron PySCF's, by up to 0.6 eV, and some metals' were off by as large a share or more. A small shift whose initial- and final-state parts nearly cancel can be off by a larger one. A member with unlike atoms of an element gives the sort that its note names. Unless the quantity names an element, that atom can be of another element from one member to the next, as the one that binds comes first. Outside metals each face has its own zero, its vacuum level, so a change of binding energy between faces includes that of their potentials, and spectra wouldn't show it as it stands. Members can differ in their site and coverage, and their own records have the known errors."], "members": [{"member": "bare monoclinic HfO₂(-111)", "note": "2p3/2 of Si in Si2H6, bonded to 3 H and Si, and to O of the surface; its sort is unchecked against measurements", "r²SCAN": 105.81, "HSE06": 105.91, "PBEsol": 105.77}, {"member": "fluorinated monoclinic HfO₂(-111), with 18.3 F per nm²", "note": "2p3/2 of Si in Si2H6, bonded to 3 H and Si; the mean of 1 at 106.34 and 1 at 106.63 in r²SCAN; its sort is unchecked against measurements", "r²SCAN": 106.49, "HSE06": 106.54, "PBEsol": 106.46}, {"member": "hydroxylated monoclinic HfO₂(-111), with 2.3 terminal OH and 2.3 bridging OH per nm²", "note": "2p3/2 of Si in Si2H6, bonded to 3 H and Si, and to O of the surface; its sort is unchecked against measurements", "r²SCAN": 105.72, "HSE06": 105.82, "PBEsol": 105.67}], "agreement": {"margin": 0.1, "all methods": {"on_each_member's_sign": {"agree": 3, "disagree": 0}, "on_each_pair's_order": {"agree": 2, "disagree": 0, "too_close_to_tell": 1}}, "HSE06 against r²SCAN": {"on_each_member's_sign": {"agree": 3, "disagree": 0}, "on_each_pair's_order": {"agree": 2, "disagree": 0, "too_close_to_tell": 1}, "mean_difference": 0.0833, "mean_absolute_difference_as_percent_of_the_mean_size": 0.1, "mean_absolute_difference_in_changes_between_members_as_percent_of_their_mean_size": 6.5}, "PBEsol against r²SCAN": {"on_each_member's_sign": {"agree": 3, "disagree": 0}, "on_each_pair's_order": {"agree": 2, "disagree": 0, "too_close_to_tell": 1}, "mean_difference": -0.04, "mean_absolute_difference_as_percent_of_the_mean_size": 0.0, "mean_absolute_difference_in_changes_between_members_as_percent_of_their_mean_size": 2.6}}}, {"quantity": "shift from free Si2H6's Si bonded to 3 H and Si, in eV", "methods_and_checks": ["Plane-wave PAW DFT in VASP 6.6.1, as the difference of total energies with and without a core hole, corrected on a surface for the hole's periodic images. Each functional takes the same structure, which r²SCAN+rVV10 in our DFT code relaxed, mostly from a learned potential's proposal. Each element's binding energies are tied to one measured line, so the functionals' agreement on their size shows little, and it's their changes between members that test them. The runs have a frozen core, and on our test molecules r²SCAN's 2p shifts of Al, Si, P and S were on average 6 to 7% larger than all-electron PySCF's, by up to 0.6 eV, and some metals' were off by as large a share or more. A small shift whose initial- and final-state parts nearly cancel can be off by a larger one. A member with unlike atoms of an element gives the sort that its note names. Unless the quantity names an element, that atom can be of another element from one member to the next, as the one that binds comes first. Outside metals each face has its own zero, its vacuum level, so a change of binding energy between faces includes that of their potentials, and spectra wouldn't show it as it stands. Members can differ in their site and coverage, and their own records have the known errors."], "members": [{"member": "bare monoclinic HfO₂(-111)", "note": "2p3/2 of Si in Si2H6, bonded to 3 H and Si, and to O of the surface; counted from free Si2H6's Si bonded to 3 H and Si; its sort is unchecked against measurements", "r²SCAN": -0.77, "HSE06": -0.69, "PBEsol": -0.85}, {"member": "fluorinated monoclinic HfO₂(-111), with 18.3 F per nm²", "note": "2p3/2 of Si in Si2H6, bonded to 3 H and Si; the mean of 1 at -0.24 and 1 at 0.05 in r²SCAN; counted from free Si2H6's Si bonded to 3 H and Si; its sort is unchecked against measurements", "r²SCAN": -0.09, "HSE06": -0.05, "PBEsol": -0.17}, {"member": "hydroxylated monoclinic HfO₂(-111), with 2.3 terminal OH and 2.3 bridging OH per nm²", "note": "2p3/2 of Si in Si2H6, bonded to 3 H and Si, and to O of the surface; counted from free Si2H6's Si bonded to 3 H and Si; its sort is unchecked against measurements", "r²SCAN": -0.86, "HSE06": -0.78, "PBEsol": -0.95}], "agreement": {"margin": 0.1, "all methods": {"on_each_member's_sign": {"agree": 2, "disagree": 0, "too_close_to_tell": 1}, "on_each_pair's_order": {"agree": 2, "disagree": 0, "too_close_to_tell": 1}}, "HSE06 against r²SCAN": {"on_each_member's_sign": {"agree": 2, "disagree": 0, "too_close_to_tell": 1}, "on_each_pair's_order": {"agree": 2, "disagree": 0, "too_close_to_tell": 1}, "mean_difference": 0.0667, "mean_absolute_difference_as_percent_of_the_mean_size": 11.6, "mean_absolute_difference_in_changes_between_members_as_percent_of_their_mean_size": 5.2}, "PBEsol against r²SCAN": {"on_each_member's_sign": {"agree": 2, "disagree": 0, "too_close_to_tell": 1}, "on_each_pair's_order": {"agree": 2, "disagree": 0, "too_close_to_tell": 1}, "mean_difference": -0.0833, "mean_absolute_difference_as_percent_of_the_mean_size": 14.5, "mean_absolute_difference_in_changes_between_members_as_percent_of_their_mean_size": 1.3}}}, {"quantity": "shift from the substrate's own line, of a surface atom that the species has changed, in eV", "methods_and_checks": ["Plane-wave PAW DFT in VASP 6.6.1, as the difference of total energies with and without a core hole, corrected on a surface for the hole's periodic images. Each functional takes the same structure, which r²SCAN+rVV10 in our DFT code relaxed, mostly from a learned potential's proposal. Each element's binding energies are tied to one measured line, so the functionals' agreement on their size shows little, and it's their changes between members that test them. The runs have a frozen core, and on our test molecules r²SCAN's 2p shifts of Al, Si, P and S were on average 6 to 7% larger than all-electron PySCF's, by up to 0.6 eV, and some metals' were off by as large a share or more. A small shift whose initial- and final-state parts nearly cancel can be off by a larger one. A member with unlike atoms of an element gives the sort that its note names. Unless the quantity names an element, that atom can be of another element from one member to the next, as the one that binds comes first. Outside metals each face has its own zero, its vacuum level, so a change of binding energy between faces includes that of their potentials, and spectra wouldn't show it as it stands. Members can differ in their site and coverage, and their own records have the known errors."], "members": [{"member": "bare monoclinic HfO₂(-111)", "note": "1s of surface O bonded to 2 Hf, and to Si of the species; its sort is unchecked against measurements", "r²SCAN": -0.08, "HSE06": -0.11, "PBEsol": -0.1}, {"member": "fluorinated monoclinic HfO₂(-111), with 18.3 F per nm²", "note": "4f7/2 of surface Hf bonded to 3 O, 4 F and H; its own record has a doubt; its sort is unchecked against measurements. Its energy was slow to settle, probably as electrons drifted into a level that the hole pulls down, so every functional's value may include some or all of that transfer.", "HSE06": 0.97, "PBEsol": 0.88}, {"member": "hydroxylated monoclinic HfO₂(-111), with 2.3 terminal OH and 2.3 bridging OH per nm²", "note": "1s of surface O bonded to 3 Hf, and to Si of the species; its sort is unchecked against measurements", "r²SCAN": 0.84, "HSE06": 0.84, "PBEsol": 0.77}]}]}